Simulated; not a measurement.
{"formula": "C28H24Cl2CuN16O8", "space_group": "P-1", "property": "orbital make-up of the electronic states", "method": {"name": "r²SCAN+rVV10, with Löwdin's projections of the states", "program": "our DFT code", "known_error": "In our tests on 61 crystals, our DFT code and VASP agreed within 0.05 eV on a centre and 1 point on a share nine times in ten, but another choice of orbitals often changes a share by 10 to 60% of itself, and typically moves a centre by 0.1 eV, or by 0.3 for an early metal's d and 0.7 for a metal's p."}, "notes": ["Our DFT code projects the states on free atoms' orbitals, made orthogonal by Löwdin's method, and our own script averages over energy, so counts and shares are approximate.", "A shell's centre is the mean energy of the middle 80% of its filled states, over all its element's atoms, and its marks are the means around their 10% and 90% points. Its count includes its share of the bonds, so a formally empty shell has one too.", "What a shell has below the lowest energy that is counted, as in the 2s bands of N, O and F, is left out, so its count can be short.", "Energies are from the valence-band top, and states are counted down to −12 eV. A shell may have gaps between its marks, so its centre is a mean and needn't be a level. Weight in a distant band can pull a mark far out, and the centre too.", "The shares of the highest filled and the lowest empty state are means over any states that are degenerate with them. Those within 0.3 eV can differ, since a flatter band nearby can outweigh that state.", "The rest of the states lies in shells that aren't named, such as most elements' outer s, or in no orbital, as between the atoms. Most metals' empty p shells aren't projected on, so their neighbours' counts and shares take in part of that weight.", "The remaining notes are on the crystal's structure and ground state.", "Without a U, the gap in r²SCAN+rVV10 of a compound with moments on an open d shell can be several times too narrow.", "r²SCAN+rVV10 can choose the wrong magnetic order, or give one to a crystal that really has none."], "caution": "The crystal's structure or ground state is in some doubt; see the notes after the results.", "structure": {"cell": {"a": 8.135, "b": 8.35, "c": 13.23, "alpha": 97.57, "beta": 92.27, "gamma": 117.29}, "sites": [["Cu", "1a", 0, 0, 0], ["C", "2i", 0.0867, 0.7291, 0.0921], ["C", "2i", 0.1819, 0.6292, 0.1016], ["C", "2i", 0.193, 0.8794, 0.3709], ["C", "2i", 0.2013, 0.0028, 0.4546], ["C", "2i", 0.2396, 0.7435, 0.3868], ["C", "2i", 0.2437, 0.846, 0.9556], ["C", "2i", 0.2503, 0.9507, 0.876], ["C", "2i", 0.2586, -0.0139, 0.5516], ["C", "2i", 0.2941, 0.7372, 0.4864], ["C", "2i", 0.3172, 0.6447, 0.0371], ["C", "2i", 0.2874, 0.1304, 0.6417], ["C", "2i", 0.3279, 0.9728, 0.7849], ["C", "2i", 0.3478, 0.7538, 0.9623], ["C", "2i", 0.3486, 0.5954, 0.5093], ["O", "2i", 0.1538, 0.2958, 0.2664], ["O", "2i", 0.2609, 0.267, 0.1035], ["O", "2i", 0.3794, 0.192, 0.2464], ["O", "2i", 0.4599, 0.5008, 0.2384], ["N", "2i", 0.1185, 0.8378, 0.0216], ["N", "2i", 0.1429, 0.0361, 0.8804], ["N", "2i", 0.161, 0.5369, 0.7334], ["N", "2i", 0.1464, 0.1069, 0.7982], ["N", "2i", 0.1945, 0.5131, 0.6521], ["N", "2i", 0.2104, 0.4594, 0.564], ["N", "2i", 0.2577, 0.0676, 0.7399], ["N", "2i", 0.3047, 0.857, 0.5673], ["H", "2i", -0.0192, 0.7212, 0.1411], ["H", "2i", 0.1509, 0.8907, 0.2947], ["H", "2i", 0.1469, 0.5386, 0.1578], ["H", "2i", 0.1663, 0.1111, 0.445], ["H", "2i", 0.2328, 0.6423, 0.3241], ["H", "2i", 0.1943, 0.1889, 0.6305], ["H", "2i", 0.3539, 0.5165, 0.4383], ["H", "2i", 0.3948, 0.5697, 0.0443], ["H", "2i", 0.4186, 0.9267, 0.7492], ["H", "2i", 0.4484, 0.7664, 0.9086], ["H", "2i", 0.4295, 0.2417, 0.6487], ["H", "2i", 0.4845, 0.6626, 0.5556], ["Cl", "2i", 0.313, 0.3136, 0.2146]], "relaxed_in": "r²SCAN+rVV10", "starting_structure": "a measured one from the Crystallography Open Database"}, "values": {"filled_shells": {"Cu 3d": {"electrons_per_atom": 9.3, "centre_eV": -2.05, "lower_mark_eV": -4.4, "upper_mark_eV": -0.5}, "C 2p": {"electrons_per_atom": 2.8, "centre_eV": -5.12, "lower_mark_eV": -9.8, "upper_mark_eV": -1.2}, "O 2p": {"electrons_per_atom": 4.7, "centre_eV": -3.33, "lower_mark_eV": -8.0, "upper_mark_eV": -0.9}, "N 2p": {"electrons_per_atom": 3.2, "centre_eV": -4.67, "lower_mark_eV": -9.3, "upper_mark_eV": -0.7}, "H 1s": {"electrons_per_atom": 0.7, "centre_eV": -5.8, "lower_mark_eV": -9.7, "upper_mark_eV": -3.0}, "Cl 3p": {"electrons_per_atom": 1.4, "centre_eV": -7.87, "lower_mark_eV": -8.1, "upper_mark_eV": -6.0}}, "shares_within_0.3_eV_of_the_valence_band_top_percent": {"N 2p": 58, "Cu 3d": 15, "C 2p": 11, "O 2p": 7, "H 1s": 2, "the rest": 6}, "shares_within_0.3_eV_of_the_conduction_band_bottom_percent": {"Cu 3d": 57, "N 2p": 25, "C 2p": 3, "H 1s": 1, "the rest": 13}, "shares_of_the_highest_filled_state_percent": {"N 2p": 42, "Cu 3d": 31, "C 2p": 9, "H 1s": 2, "the rest": 16}, "shares_of_the_lowest_empty_state_percent": {"Cu 3d": 58, "N 2p": 25, "C 2p": 3, "H 1s": 1, "the rest": 13}, "other_spins_edge_below_the_valence_band_top_eV": 0.14, "other_spins_edge_above_the_conduction_band_bottom_eV": 1.17, "top_and_bottom_have_opposite_spins": true}, "ground_state": {"method": "r²SCAN+rVV10", "program": "our DFT code", "energy_above_hull_meV_per_atom": 506, "magnetic_order": "ferromagnetic", "kind_of_order_is_decided_in_this_method": false}, "notes_on_the_results": {"notes": ["The remaining notes are on the crystal's structure and ground state.", "Its volume ends 5% smaller than in the measured structure from which it began. The calculation leaves out thermal and zero-point expansion.", "The magnetic order is undecided, since the lowest states are too close to rank with confidence. The spins lie 8.1 Å or more apart and hardly couple, so they would be paramagnetic at all but the lowest temperatures."]}, "run_times": {"this_property": ["Our DFT code, r²SCAN+rVV10 single point with density of states (79 atoms, 48 k-points, 320-point k-mesh for the density of states, spin-polarised): 20 min on 16 vCPUs (Intel Xeon)."]}}